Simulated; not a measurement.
{"formula": "C4H14CuK2N6O8", "space_group": "P2_1/c", "property": "magnetic ground state among collinear orders", "method": {"name": "r²SCAN+rVV10", "program": "dft", "known_error": "On insulators without a U in our tests, it told rightly whether a magnet has a net moment or is an antiferromagnet in 124 of 135, missed measured ordered moments by 0.4 μB on average, and gave an order to 9 of 22 that really have none. Its competing phases and elements may have used any of our builds. Put on one zero, their energies agreed within 0.13 meV per atom in nine of ten, but about one magnetic run in fifty ended in another state."}, "notes": ["The moments are spins alone, and a site's is that within a sphere whose radius is about 0.4 of its atom's shortest bond.", "A label such as N1 counts that element's sites, in the structure's order.", "Without a U, the gap in r²SCAN+rVV10 of a compound with moments on an open d shell can be several times too narrow."], "caution": "Some of these results are doubtful; see the notes after them.", "structure": {"cell": {"a": 3.735, "b": 13.053, "c": 13.976, "beta": 102.59}, "sites": [["K", "4e", 0.2706, 0.0887, 0.3611], ["Cu", "2a", 0, 0, 0], ["C", "4e", 0.1276, 0.725, 0.4972], ["C", "4e", 0.2645, 0.6283, 0.3531], ["O", "4e", 0.116, 0.6837, 0.0277], ["O", "4e", 0.2325, 0.0629, 0.6197], ["O", "4e", 0.3638, 0.6447, 0.2732], ["O", "4e", 0.372, 0.1825, 0.7852], ["N", "4e", 0.0411, 0.6429, 0.5427], ["N", "4e", 0.1788, 0.5383, 0.3838], ["N", "4e", 0.2436, 0.7144, 0.4103], ["H", "4e", 0.0935, 0.1065, 0.567], ["H", "4e", 0.0826, 0.1656, 0.9026], ["H", "4e", 0.211, 0.0163, 0.8347], ["H", "4e", 0.2752, 0.1048, 0.6794], ["H", "4e", 0.3196, 0.7192, 0.8833], ["H", "4e", 0.4338, 0.6584, 0.6609], ["H", "4e", 0.5219, 0.7445, 0.7397]], "relaxed_in": "r²SCAN+rVV10", "starting_structure": "a measured one from the Crystallography Open Database"}, "values": {"magnetic_order": "ferromagnetic", "kind_of_order_is_decided_in_this_method": false, "net_moment_μB_per_formula_unit": 1.0, "magnetisation_T": 0.035, "site_moments_μB": {"Cu": 0.65, "N1": 0.03, "N2": 0.03}, "list_of_orders": [{"order": "spins opposed in all of the Cu–Cu pairs at 3.73 Å and all at 9.56 Å", "energy_meV_per_magnetic_atom": -0.2}, {"order": "spins opposed in all of the Cu–Cu pairs at 3.73 Å and half at 9.56 Å", "energy_meV_per_magnetic_atom": -0.2}, {"order": "spins opposed in all of the Cu–Cu pairs at 3.73 Å and none at 9.56 Å", "energy_meV_per_magnetic_atom": -0.2}, {"order": "parallel spins", "energy_meV_per_magnetic_atom": 0}]}, "ground_state": {"method": "r²SCAN+rVV10", "program": "dft", "energy_above_hull_meV_per_atom": 50}, "notes_on_the_results": {"notes": ["By their coarse meshes of k-points, the list's energies can be several meV off.", "The lowest orders that were compared lie within 1 meV per magnetic atom of each other, so in this method the crystal would order only below about 10 K, if at all, unless other pairs of spins couple more strongly.", "Its volume ends 6% smaller than in the measured structure from which it began.", "The magnetic order is undecided, since the lowest states are too close to rank with confidence. One of them has opposed spins and no net moment, and the values are for another.", "This is the lowest state found from seven collinear starts. The list's distances and energies, per Cu, are from rougher runs with fewer k-points, on the structure relaxed from parallel spins. The differences below zero are too small for those runs to tell, and the lowest had no final run. The list leaves out further states, from 0.0 up."]}}